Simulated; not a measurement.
{"formula": "NiS", "space_group": "P6_3/mmc", "property": "the elastic constants, and the bulk, shear and Young's moduli, in a hybrid", "method": {"name": "small strains in a hybrid, starting from the crystal as relaxed in r²SCAN0", "program": "dft", "run_in": "r²SCAN0", "as_run": ["The DFT code strained the relaxed crystal in r²SCAN0. Its stresses aren't corrected for its coarse k-mesh, since r²SCAN may not hold this insulator's state."], "in_general": "The crystal is strained slightly along each independent direction, in the hybrid that relaxed it and its own magnetic order. Each cell's atoms are relaxed on a coarse k-mesh, and r²SCAN's change of stress on a fine one corrects for that, except in a magnetic or correlated insulator, or where a strain nearly closes r²SCAN's gap. The moduli are Hill's means at 0 K. The DFT code relaxes the crystal and each strained cell's atoms, and gives the stresses. Our own scripts combine them and fit the constants."}, "caution": "Some of these results are doubtful; see the notes after them.", "structure": {"cell": {"a": 3.492, "c": 5.598}, "sites": [["Ni", "2a", 0, 0, 0], ["S", "2c", "1/3", "2/3", 0.25]], "relaxed_in": "r²SCAN0", "starting_structure": "a measured one from the Crystallography Open Database"}, "values": {"bulk_modulus_in_GPa": 111, "shear_modulus_in_GPa": 54, "Young's_modulus_in_GPa": 140}, "notes_on_the_results": {"notes": ["The DFT code strained the relaxed crystal in r²SCAN0. Its stresses aren't corrected for its coarse k-mesh, since r²SCAN may not hold this insulator's state.", "Elastic constants in GPa (atoms relaxed under strains of about 1%, x along a and y in the plane of a and b): C₁₁ = 194, C₁₂ = 78.0, C₁₃ = 63.7, C₃₃ = 197, C₄₄ = 45.1.", "A polycrystal, by Hill's mean: bulk modulus 111 GPa, shear modulus 54.3 GPa, Young's modulus 140 GPa, Poisson's ratio 0.29."]}, "run_times": {"this_calculation": ["r²SCAN0 relaxation in a fixed cell for the elastic constants, 5 runs (4 atoms, 196 k-points, spin-polarised): from 10 s (1 step) to 24 s (3 steps) on 16 vCPUs, summing to 91 s."]}}